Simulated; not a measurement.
{"formula": "HfRhBi", "space_group": "F-43m", "property": "core-level shift in X-ray photoemission", "of": {"line": "Bi 4f", "reference": "bismuth, in space group 166"}, "method": {"name": "r²SCAN without spin–orbit coupling, with a core electron taken out of one atom in a supercell of 24 atoms, and the valence electrons relaxed (ΔSCF). Our own script subtracts the reference crystal's result", "program": "VASP 6.6.1, with our DFT code and pydefect 0.10.1 for a charged supercell's images", "known_error": "In our tests on 31 lines of mostly covalent crystals with a gap and no oxygen or halogen, it missed the measured shifts by 0.3 eV on average, usually too high, and by about 0.9 in diamond, AlN and ZnS, while in ionic oxides most shifts were about 1 eV too high."}, "notes": ["The hole leaves the supercell charged. The screening part includes a correction of +0.14 eV for its periodic images, with the electrons' permittivity of 18.5 that our DFT code gives in r²SCAN.", "Counted from the valence band's top, as the known error's measurements of such crystals are too, a shift tells as much of that top as of the atom's charge. Counted from the Fermi level, as most spectra are, the line would lie higher by up to that top's real distance from the conduction band. The top is r²SCAN's, whose error differs between kinds of state, so a small shift between two crystals with unlike tops may be the functional's.", "If the valence band's top is mainly of the p states of Bi, spin–orbit coupling would raise it, and the shift with it, by tenths of an eV.", "A positive shift is a higher binding energy than the reference's. The initial-state part is from the level's depth in the ground state, and the screening part is positive where the hole is screened less well than in the reference. Satellites, vibrations and surfaces are left out.", "The level's depth is from the crystal's own cell, and the screening part from two runs of the supercell with the same settings, with the hole and without. There the hole's atom is a species of its own, and the others may have softer PAW files.", "The reference was calculated at its measured structure.", "The remaining notes are on the crystal's structure and ground state.", "The ground state's two gaps alone don't show whether spin–orbit coupling has inverted the bands.", "Without spin–orbit coupling, the gap in r²SCAN of a compound of Pb, Bi or Po can be far wider than the real one, as it is in PbTe and Bi₂Te₃."], "caution": "Some of these results are doubtful; see the notes after them.", "values": {"binding_energy_from_the_valence_band_top_eV": 156.89, "binding_energy_shift_eV": -0.11, "initial_state_part_eV": -0.23, "screening_part_eV": 0.13, "counted_from": "the valence band's top", "reference_counted_from": "the Fermi level"}, "structure": {"cell": {"a": 6.379}, "sites": [["Hf", "4a", 0, 0, 0], ["Rh", "4c", 0.25, 0.25, 0.25], ["Bi", "4b", 0.5, 0.5, 0.5]], "relaxed_in": "r²SCAN", "starting_structure": "a calculated one, made by putting other elements into a structure from the Materials Project or the Crystallography Open Database and relaxing it with the learned potential PET-OMat"}, "ground_state": {"method": "r²SCAN", "program": "our DFT code", "energy_above_hull_meV_per_atom": 0, "magnetic_order": "none"}, "notes_on_the_results": {"notes": ["In the supercell of the reference, bismuth, the hole raises the Fermi level by 0.3 eV, so these energies may all be too low by up to that much."]}, "run_times": {"this_property": ["Our DFT code, r²SCAN DFPT permittivity and Born charges with their ground state (3 atoms, 8×8×8 k-mesh, 12×12×12 k-mesh for the density and further k-points of its own for the field's response): 39 s on 4 vCPUs (AMD EPYC).", "pydefect, image-charge correction: 2 s on 4 vCPUs (AMD EPYC).", "Its runs, timed or not, include those on its reference."]}}